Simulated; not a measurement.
{"formula": "Ba2LaRuO6", "space_group": "C2/m", "property": "electric field gradients and quadrupole couplings", "method": {"name": "r²SCAN", "program": "dft", "known_error": "In our tests on 74 crystals, none a known magnet or with a U, 83 quadrupole couplings lay typically 10% from the measured ones, but small ones can be far off, and in four salts with nearly degenerate d orbitals Fe's Mössbauer splittings were mostly 1.6 to 3 times too large."}, "notes": ["The gradients are for atoms at rest. Vzz is the tensor's principal value of largest size. A coupling is the size of eQVzz/h, for the isotope's tabulated quadrupole moment Q (Stone, IAEA, INDC(NDS)-0833, 2021). A site's number counts its element's sites in the structure's order.", "The gradients are those of the magnetic state, whose order, uneven filling of the orbitals or slight distortion can give a site a gradient or an asymmetry that the structure's symmetry forbids. Where it makes a site's atoms differ, the largest is given. An NQR line leaves out the hyperfine field of that order, which would split it.", "The remaining notes are on the crystal's structure and ground state.", "r²SCAN can choose the wrong magnetic order, or give one to a crystal that really has none."], "caution": "Some of these results are doubtful; see the notes after them.", "values": {"sites": {"Ba": {"Vzz_1e21_V_per_m2": -3.27, "asymmetry": 0.86, "isotope": "137Ba", "quadrupole_coupling_size_MHz": 18.7, "highest_NQR_line_MHz": 10.4}, "La": {"Vzz_1e21_V_per_m2": -2.55, "asymmetry": 0.9, "Vzz_axis": "at 47° to its shortest bond (to O)", "isotope": "139La", "quadrupole_coupling_size_MHz": 12.7, "highest_NQR_line_MHz": 2.48}, "Ru": {"Vzz_1e21_V_per_m2": 0.29, "asymmetry": 0.3, "isotope": "101Ru", "quadrupole_coupling_size_MHz": 3.24, "highest_NQR_line_MHz": 0.956}, "O1": {"Vzz_1e21_V_per_m2": 4.77, "asymmetry": 0.22, "isotope": "17O", "quadrupole_coupling_size_MHz": 2.95, "highest_NQR_line_MHz": 0.877}, "O2": {"Vzz_1e21_V_per_m2": 4.63, "asymmetry": 0.06, "isotope": "17O", "quadrupole_coupling_size_MHz": 2.87, "highest_NQR_line_MHz": 0.86}}}, "structure": {"cell": {"a": 10.446, "b": 6.028, "c": 6.097, "beta": 125.24}, "sites": [["Ba", "4i", 0.2477, 0, 0.7443], ["La", "2a", 0, 0, 0], ["Ru", "2d", 0, 0.5, 0.5], ["O", "4i", 0.2738, 0, 0.2219], ["O", "8j", 0.0278, 0.2709, 0.3029]], "relaxed_in": "r²SCAN", "starting_structure": "a measured one from the Crystallography Open Database"}, "ground_state": {"method": "r²SCAN", "program": "dft", "energy_above_hull_meV_per_atom": 0, "magnetic_order": "antiferromagnetic"}, "notes_on_the_results": {"notes": ["Where the asymmetry is near 1, Vzz's sign and axis say little.", "The remaining notes are on the crystal's structure and ground state.", "The crystal's relaxation began in space group P-1 with 10 atoms in the primitive cell, and ended within 0.03 Å of the higher symmetry of space group C2/m.", "Without a U, the gap in r²SCAN of a compound with moments on an open d shell can be several times too narrow.", "The ground state leaves out spin–orbit coupling, which is strong on Ru, and can change or remove the moments, and with them the order and any gap."]}, "run_times": {"this_property": ["r²SCAN single point with electric field gradients (20 atoms, 108 k-points, spin-polarised): 50 s on 16 vCPUs (Intel Xeon)."]}}